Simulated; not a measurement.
{"formula": "ScCu4Si2", "space_group": "R-3m", "property": "orbital make-up of the electronic states", "method": {"name": "r²SCAN, with Löwdin's projections of the states", "program": "our DFT code", "known_error": "In our tests on 61 crystals, our DFT code and VASP agreed within 0.05 eV on a centre and 1 point on a share nine times in ten, but another choice of orbitals often changes a share by 10 to 60% of itself, and typically moves a centre by 0.1 eV, or by 0.3 for an early metal's d and 0.7 for a metal's p."}, "notes": ["Our DFT code projects the states on free atoms' orbitals, made orthogonal by Löwdin's method, and our own script averages over energy, so counts and shares are approximate.", "A shell's centre is the mean energy of the middle 80% of its filled states, over all its element's atoms, and its marks are the means around their 10% and 90% points. Its count includes its share of the bonds, so a formally empty shell has one too.", "Energies are from the Fermi level, and states are counted down to −12 eV, or −17 for Sc 3d and Si 3p. A shell may have gaps between its marks, so its centre is a mean and needn't be a level. Weight in a distant band can pull a mark far out, and the centre too.", "Densities of states are of both spins, and are converged to about 5%, except beside narrow peaks and in dips. Those at the Fermi level are averaged over about 0.1 eV, so beside a steep edge they take in its tail.", "The rest of the states lies in shells that aren't named, such as most elements' outer s, or in no orbital, as between the atoms. Most metals' empty p shells aren't projected on, so their neighbours' counts and shares take in part of that weight.", "The d shell of Sc is wide enough to take in part of the neighbours' states, so its weight in the filled states and at the Fermi level can be too high."], "values": {"filled_shells": {"Sc 3d": {"electrons_per_atom": 1.9, "centre_eV": -2.08, "lower_mark_eV": -6.3, "upper_mark_eV": -0.3}, "Cu 3d": {"electrons_per_atom": 9.7, "centre_eV": -3.51, "lower_mark_eV": -4.9, "upper_mark_eV": -2.3}, "Si 3p": {"electrons_per_atom": 3.6, "centre_eV": -3.49, "lower_mark_eV": -6.3, "upper_mark_eV": -0.6}}, "states_at_the_fermi_level_per_eV_per_atom": 0.38, "mean_states_per_eV_per_atom_in_ranges_from_the_fermi_level": {"−1.5 to 0 eV": 0.48, "−0.3 to 0 eV": 0.4, "0 to 0.3 eV": 0.38, "0 to 1.5 eV": 0.26}, "shares_at_the_fermi_level_percent": {"Si 3p": 37, "Sc 3d": 28, "Cu 3d": 21, "the rest": 15}, "states_at_the_fermi_level_per_eV_per_atom_of_its_element": {"Sc 3d": 0.74, "Cu 3d": 0.14, "Si 3p": 0.49}}, "structure": {"cell": {"a": 3.984, "c": 21.173}, "sites": [["Sc", "3a", 0, 0, 0], ["Cu", "6c", 0, 0, 0.1384], ["Cu", "6c", 0, 0, 0.4267], ["Si", "6c", 0, 0, 0.2525]], "relaxed_in": "r²SCAN", "starting_structure": "a calculated one from the Alexandria database"}, "ground_state": {"method": "r²SCAN", "program": "our DFT code", "energy_above_hull_meV_per_atom": 65, "magnetic_order": "none"}, "notes_on_the_results": {"notes": ["Within 1.5 eV of the Fermi level the density of states, per eV and atom and averaged over about 0.1 eV, is highest (0.65) at −0.60 eV. Within 1.5 eV of the Fermi level it is lowest (0.17) at the upper end of that range.", "The remaining notes are on the crystal's structure and ground state.", "Another structure of this formula, one from Alexandria in space group P4_2/mnm, lies 52 meV per atom below the crystal."]}, "run_times": {"this_property": ["Our DFT code, r²SCAN single point with density of states (7 atoms, 10×10×10 k-mesh, 19×19×19 k-mesh for the density of states): 28 s on 16 vCPUs (Intel Xeon)."]}}